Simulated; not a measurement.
{"formula": "In2Sn3Br8", "space_group": "C2/m", "property": "refractive index and optical absorption", "method": {"name": "r²SCAN+rVV10 by independent particles, moved to HSE06's gap, without excitons, local fields, phonons or spin–orbit coupling", "program": "dft", "known_error": "In our tests on 54 crystals with direct gaps over 1.2 eV, it missed the refractive index measured below the gap by 3% on average, while Abbe numbers were about a quarter too high, and absorption near the edge was often only half the measured."}, "notes": ["The onsets share the error of HSE06's gap. In our tests on 31 oxides and halides of Zn, Cd, Ga, In, Ge, Sn or Sb, HSE06's gap was nearly always narrower than the measured one, by 0.55 eV on average.", "Coordinates of k are in the reciprocal axes of the conventional cell.", "The remaining notes are on the crystal's structure and ground state.", "The gap of a halide in r²SCAN+rVV10 is typically 25 to 35% too narrow, by our tests."], "caution": "The crystal's structure or ground state is in some doubt; see the notes after the results.", "values": {"refractive_index_at_long_wavelengths": 2.35, "electronic_permittivity": 5.51, "refractive_index_at_589_nm": 2.61, "refractive_index_at_589_nm_by_polarisation": {"along b": 2.47, "at 33° from a": 2.62, "at 33° from c": 2.72}, "birefringence_at_long_wavelengths": 0.164, "birefringence_at_589_nm": 0.246, "abbe_number": null, "onset_of_direct_absorption_at_1_per_μm_eV": 2.3, "onset_above_band_gap_eV": 0.12, "onset_of_direct_absorption_at_10_per_μm_eV": 3.01, "direct_absorption_at_589_nm_per_μm": 0, "efficiency_of_an_ideal_solar_cell_0.5_μm_thick_by_direct_absorption_percent": 15.8}, "structure": {"cell": {"a": 14.432, "b": 7.937, "c": 8.073, "beta": 89.76}, "sites": [["In", "4i", 0.2804, 0, 0.9772], ["Sn", "2a", 0, 0, 0], ["Sn", "4h", 0, 0.2368, 0.5], ["Br", "4i", 0.1395, 0, 0.2725], ["Br", "4i", 0.3849, 0, 0.6076], ["Br", "8j", 0.1091, 0.2517, 0.8068]], "relaxed_in": "r²SCAN+rVV10", "starting_structure": "a calculated one from the Alexandria database"}, "ground_state": {"method": "r²SCAN+rVV10", "program": "dft", "energy_above_hull_meV_per_atom": 72, "magnetic_order": "none"}, "notes_on_the_results": {"notes": ["Every transition is moved up by 0.36 eV, which makes the least direct gap 2.18 eV, as in HSE06. That is also its band gap, to within 0.02 eV.", "The transition across r²SCAN+rVV10's least direct gap, at a point near k = (0, 0.13, 0), is weak: its Kane energy 2|p|²/m is 0.57 eV, as a mean over polarisations. The first transition at that point whose mean Kane energy is 1 eV or more lies 0.76 eV higher.", "Some polarisation reaches 1 per μm at 2.19 eV, and at 2.63 eV all of them do, a spread of 0.44 eV. The first polarisation lies nearly perpendicular to the bc plane and the last at 14° from c, 68° apart.", "Up to 9 eV, the mean ε₂, smoothed by 0.1 eV, has a peak of 7.6 at 4.6 eV.", "The mean index rises by 0.2613 from 656 to 486 nm, for an Abbe number of 6.2, which doesn't count, since the crystal absorbs at or near those wavelengths.", "Sunlight (AM1.5G) offers 11.1 mA/cm² above the band gap of 2.17 eV, of which a film 500 nm thick on a mirror, with no reflection at its front, absorbs 9.2. With only the radiative loss of a perfect absorber with that gap, a film's efficiency would be 15.8%.", "The remaining notes are on the crystal's structure and ground state.", "The crystal's relaxation moved far from the starting structure."]}, "run_times": {"this_property": ["HSE06 single point with band energies (13 atoms, 3×3×3 k-mesh, bands at 7 k-points): 40 s on 16 vCPUs (Intel Xeon).", "r²SCAN+rVV10 single point with independent-particle optics (13 atoms, 36 k-points, 141 bands, k·p interpolation between the k-points): 1.8 min on 4 vCPUs (Intel Xeon).", "r²SCAN+rVV10 single point with independent-particle optics (13 atoms, 36 k-points, 1 k-point for the optics, 27 empty bands): 62 s on 4 vCPUs (Intel Xeon).", "Together these used 22 vCPU-minutes."]}}